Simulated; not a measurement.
{"property": "charge levels of a point defect", "host": "rutile SnO₂", "formula": "SnO2", "space_group": "P4_2/mnm", "defect": "Nb on a site of Sn", "symbol": "Nb_Sn", "method": "The defects' values and the gaps are calculated by DFT, and not measured. The main ones are the hybrid HSE06's, with PBE0's and r²SCAN's beside them where those were obtained. The program is the DFT code, a plane-wave PAW code, at 420 eV, with one mean-value k-point in each supercell. In every functional the cell is held at r²SCAN's lattice, and the host's sites and the distances between them are r²SCAN's. At each charge r²SCAN relaxed many starts in the small cell (sites, bonds made or broken, spins and random moves), and the best of those in the main cell. HSE06 then relaxed the best few at the charges that might be stable, with further starts where a carrier might settle on one atom. PBE0, whose gap is wider, relaxed HSE06's lowest states again. Charged cells have Kumagai and Oba's correction (Phys. Rev. B 89, 195205), by our own code, with the static permittivity. Band edges are the perfect crystal's in the same functional, a hybrid's from a coarse mesh plus r²SCAN's change to a fine one, and they aren't shifted to the measured gap. As a check of the size, r²SCAN's lowest structures were relaxed again in the large cell. There is no spin–orbit coupling, dispersion term or vibrational energy. Each run's spin is collinear and fixed. Open shells with no net spin were tried only on dangling bonds in a covalent crystal, or where some moments had turned over by themselves. Holes on separate anions were mostly tried only with parallel spins, so their net spin is undecided.", "known_error": "Against 60 measured levels of pairs, most of them in Si and none a deep one in an oxide, this method's HSE06 missed by 0.09 eV on average and by at most 0.42, so close levels or spins may be in the wrong order, and 14 of the 60 came out metastable or at or beyond a band's edge. Against 18 measured binding energies HSE06 missed by 0.21 eV on average and by at most 0.74, nearly always binding too strongly. Other functionals' values weren't checked against measurements. Levels in wide-gap oxides and nitrides are probably less sure, since they move with the share of exact exchange. The large cell moved about 95% of r²SCAN's levels and bindings by 0.09 eV or less, though it tends to move a layered host's further. Searching 61 defects again, with three times the random moves, found a lower state in HSE06 for 5 of them, by 0.2 to 0.5 eV, and at 7 of 183 stable charges.", "definitions": "Each charge has the lowest sites, shape and spin that were found for it, so a level may join states on unlike sites. Levels are thermodynamic. Stable charges, structures and unlabelled values are HSE06's. A level at or just beyond an edge is of a localised state, and may lie inside the real gap, above all where HSE06's is too narrow. Another functional's values are for the same charges, from its own valence band, and may lie outside its own gap. They're left out where no such state was obtained in it, or its lowest isn't counted. A state isn't counted if a carrier has over 30% of its weight spread on the far half of the atoms, so shallow, hydrogen-like levels are missing, and such a donor or acceptor shows as charged across the gap. Nor is one in which the host breaks down at an extreme charge, by joining its anions with more holes than the parts bring or by further atoms leaving their sites, though most that have a milder charge's shape do count, as do most pairs with v_O at +2. Such states weren't searched in full. A state's energy is its cell's less the perfect cell's, with its electrons exchanged at the valence band's top and no reservoir for its atoms. Its nearest atoms are in Å from its middle. An atom's moment is the spin in its share of the cell, which can be a neighbour's dangling bond's. A small v is a vacancy.", "notes_with_values_in_HSE06_unless_they_name_another_method": [], "band_gap_eV": {"HSE06": 2.84, "PBE0": 3.55, "r2SCAN": 1.77}, "stable_charges_in_HSE06": [1], "charge_transition_levels": [], "states": [{"method": "HSE06", "charge": 2, "stable_for_fermi_levels_eV": null, "net_spin_μB": 1, "structure": "One Nb lies on a 6-fold site of Sn, with 6 O at 1.87 to 2.23 Å. Its largest moments, in μB, are 0.87 on O.", "energy_eV": {"HSE06": 1468.55}, "of_which_Kumagai_Oba_correction_eV": 0.627}, {"method": "HSE06", "charge": 1, "stable_for_fermi_levels_eV": [0.0, 2.84], "net_spin_μB": 0, "structure": "One Nb lies on a 6-fold site of Sn, with 6 O at 1.98 to 2.01 Å.", "energy_eV": {"HSE06": 1468.195}, "of_which_Kumagai_Oba_correction_eV": 0.168, "nearest_atoms": ["Nb 0.00 0.00 0.00", "O -0.90 0.90 -1.52", "O 0.91 -0.90 -1.52", "O -0.90 0.90 1.52", "O 0.91 -0.90 1.52", "O -1.41 -1.42 0.00", "O 1.42 1.42 0.00"]}], "search": {"charges_tried": [-1, 0, 1, 2], "r2SCAN_relaxations_in_the_small_cell": 134, "r2SCAN_relaxations_in_the_main_cell": 4, "HSE06_relaxations": 5}, "host_crystal": {"lattice": "relaxed in r²SCAN", "primitive_cell_Å": ["0.0000 0.0000 3.2003", "4.7600 0.0000 0.0000", "0.0000 4.7600 0.0000"], "atoms_Å": ["Sn 0.0000 0.0000 0.0000", "Sn 2.3800 2.3800 1.6002", "O 1.4560 1.4560 0.0000", "O 3.3040 3.3040 0.0000", "O 0.9240 3.8361 1.6002", "O 3.8361 0.9240 1.6002"], "static_permittivity_in_r2SCAN_xx_yy_zz": [11.9, 11.9, 9.6], "supercells": {"small": {"atoms": 72, "nearest_image_Å": 9.6}, "main": {"atoms": 120, "nearest_image_Å": 12.4, "matrix": [[-2, 2, -1], [2, -1, -2], [-2, -2, 1]], "k_point": [0.188, -0.23, 0.25]}, "large": {"atoms": 288, "nearest_image_Å": 16.5}}}, "run_times": ["search of many r²SCAN relaxations, four at a time, in the small cell, 4 runs (72 atoms): 310 to 924 s each on 16 vCPUs (AMD EPYC).", "r²SCAN relaxation, in the main cell, 5 runs: 39 to 228 s each on 8 vCPUs (AMD EPYC, Intel Xeon).", "HSE06 band edges, in the primitive cell (6 atoms): 9 s on 32 vCPUs (AMD EPYC).", "r²SCAN band edges, in the primitive cell, 2 runs (6 atoms): 8 s each on 32 vCPUs (AMD EPYC).", "HSE06 relaxation, in the main cell, 6 runs: 5 to 14 s each on one H100.", "r²SCAN relaxation, in the large cell, 2 runs: 4 to 6 s each on one H100.", "PBE0 relaxation, in the main cell, 3 runs: 5 to 7 s each on one H100.", "PBE0 band edges, in the primitive cell (6 atoms): 8 s on 32 vCPUs (AMD EPYC)."]}